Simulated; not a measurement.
{"property": "capture of carriers at a defect's level", "host": "wurtzite AlN", "formula": "AlN", "space_group": "P6_3mc", "defect": "C on a site of N next to Ti on a site of Al", "symbol": "C_N–Ti_Al", "level": "(+1/0)", "series": ["Capture at the levels of C_N–Ti_Al in wurtzite AlN", "Capture at the (+1/0) level of C_N in wurtzite AlN, alone and with a neighbouring defect", "Capture at the (+1/0) level of Ti_Al in wurtzite AlN, alone and with a neighbouring defect"], "method": "Every value is calculated by DFT, and not measured, in our plane-wave PAW DFT code. Each is under its method's name: the screened hybrid HSE06; DD-r²SCAN, which is r²SCAN with a share of 1/ε∞ = 0.236 of unscreened exact exchange; the middle-range hybrid HISS; or plain r²SCAN, whose gap is too narrow. The cell has 160 sites, on r²SCAN's lattice, with one mean-value k-point and smooth cutoffs centred on 480 eV (HSE06 and HISS) and 510 eV (DD-r²SCAN and r²SCAN). Each charge's start came from a search of many sites, shapes and spins in r²SCAN and HSE06, on an earlier build. HSE06 relaxed those starts. To find two states that a downhill path joins, one charge's structure is then given the other charge and relaxed. Each method relaxed both states at those spins, and followed each along the line through the minima, with closed shells kept unpolarised. Lower electronic states were searched for at both minima's structures, and not at the other points. The points take a looser SCF tolerance than the default, which moved a test's energy by under 0.2 meV. Where the carrier leaves its orbital on the defect, the difference of the two curves is extended as a straight line. Levels have Kumagai and Oba's correction (Phys. Rev. B 89, 195205), and count from that method's own band edges. The ions beyond the cell are added, as a second vibration that a point charge displaces, to the relaxation energies, Huang–Rhys factors, light, barriers and cross-sections. Cross-sections follow Alkauskas, Yan and Van de Walle (Phys. Rev. B 90, 075202), on each method's anharmonic curves. All take HSE06's electron–phonon coupling with the bands within 26 meV of the edge, uncorrected for the cell's charge, and a point charge's Sommerfeld factor at HSE06's harmonic mean mass. That analysis is by our own code. There is no spin–orbit coupling, dispersion term, vibrational entropy or narrowing of the gap by vibrations.", "lab_check": {"result": "This kind missed most of the marks that were set before it was compared with measurements. Only its levels passed. The figures are HSE06's, mostly for Si, Ge and GaN, and no gate oxide or silicon nitride was checked.", "levels": "Passed in HSE06 and DD-r²SCAN, and missed in the other two. 55 of 57 were found, and missed by 0.13 eV on average (10% of the gap), and by up to 0.67. DD-r²SCAN's missed by 0.13, HISS's by 0.18 and r²SCAN's by 0.28. Differences within a host missed by 0.14 eV, which is 90% of their mean size, though those over 0.2 eV had the right sign in 93% of pairs. The only three in oxides (Ga₂O₃ and ZnO) were all about 0.4 eV too shallow (34 to 71% of their depth). HSE06's gaps of GaN and AlN are 8% too narrow, and the other hybrids' 5 to 16% too wide. Oxides' gaps may be further off.", "relaxation_energies": "Missed. 20 were too large by 0.17 eV on average (53% of the measured mean), as an offset and not a factor, and the other hybrids' were larger still. In GaN about 0.07 eV of that comes from how the measured ones are defined. Changes within a host were good to 28%, and those over 0.1 eV had the right sign in 96% of pairs. Ten phonon energies were 37% too low, largely as they leave out the ions beyond the cell.", "light": "Missed. All 16 energies were too low, by 0.45 eV on average (17%; DD-r²SCAN's missed by 12% and HISS's by 11%) and by up to 1.3 in ZnO, though changes over 0.2 eV within a host all had the right sign. Ten widths in GaN were within 11% on average, but their order was unreliable.", "cross_sections": "Missed badly. 30 of 44 got a value. The 16 that release under three times their relaxation energy were off by a median factor of 10, and by up to 10⁵. The other 14 were off by a median factor of about 6,000, and by up to 10¹⁰ or more, nearly all too low, as were all 7 at attractive centres.", "barriers": "Missed. The cross-sections' own had a value for only 11, which missed by 0.02 eV on average, or as much as their size. Of the 16 classical barriers on the curves, 8 were under 0.1 eV, and the rest were 0.12 to 2.3 eV. So a high barrier or a small cross-section here doesn't show that the real capture is slow."}, "known_error": "A random sample, of 69 levels of 25 defects, was repeated in HSE06 in a cell about twice as large, at one k-point. In gaps over 2 eV the levels moved by 0.3% of the gap on average, the relaxation energies by 1.5% of their mean and the barriers by 5% of theirs. In narrower gaps those were 1.3%, 7% and 27%, the last mostly in a few cases. Cross-sections typically moved under twofold, but at worst by over 10⁵ (in Ge). By the later, fuller set of those repeats, about one in nine distances between the minima, and one in seven Huang–Rhys factors, moved by 10% or more. Searching 26 crossings in all coordinates changed their barriers by about 20% of their mean, and lowered 5 by over 0.1 eV. In a small cell, VASP's HSE06 repeated 172 sums of the two relaxation energies to 0.3% of their mean in the wider gaps, and to 0.5% in the narrower. In one more it ended in another electronic state, and was 55% higher. A barrier that rests on an extended curve is rough. Searching 61 defects again, with three times the random moves, found a lower state at 7 of their 183 stable charges (4%).", "definitions": "Q is the mass-weighted distance along the straight line from the higher charge's minimum (x = 0) to the lower's (x = 1). A charge's relaxation energy is its energy at the other's structure above its own minimum. Its phonon energy is from the cell's curvature along Q about that minimum, and its Huang–Rhys factor counts the phonons in its relaxation. A barrier on the curves is the least classical energy at which the two states meet, with the carrier at its band's edge. Tunnelling or a crossing off the line can make a real activation energy far lower, and a repulsive centre's field adds to it. Marcus's is (released − λ)²/4λ, for the mean relaxation energy λ, where the two are within twofold. A capture is inverted if it releases more than the final charge's relaxation energy. Light's energies are vertical ones, between the level and that band's edge. They're given where they lie in the gap and both charges keep the carrier on the defect, and don't show that it glows. A width is at half height, for a Gaussian. It takes one vibration along the line for all those in the cell, and so is narrower than they would give wherever soft and stiff ones both take part. A cross-section is for direct capture by many phonons alone, into one final structure, and is the coefficient over √(3kT/m), with the density-of-states mass. It leaves out capture through excited or hydrogen-like states, other vibrations, Auger capture and light, so a real one can be far larger. The carrier is taken to be in its band, though many oxides trap holes by themselves. A host's atom between the sites, with an empty site beside it, has sometimes just swung aside by about 1 Å, with its bonds whole. A small v is a vacancy.", "band_gap_eV": {"HSE06": 5.59, "DD-r²SCAN": 6.65, "HISS": 6.62, "r²SCAN": 4.91}, "level_above_valence_band_eV": {"HSE06": 0.68, "DD-r²SCAN": 1.2, "HISS": 1.1, "r²SCAN": 0.25}, "distance_between_the_minima_u½Å": {"HSE06": 1.19, "DD-r²SCAN": 1.15, "HISS": 1.13, "r²SCAN": 1.15}, "longest_move_of_an_atom_Å": {"HSE06": 0.15, "DD-r²SCAN": 0.14, "HISS": 0.14, "r²SCAN": 0.14}, "part_of_each_relaxation_energy_from_ions_beyond_the_cell_eV": 0.2, "states": [{"charge": 1, "net_spin_μB": 1, "structure_in_HSE06": "One C lies on a 4-fold site of N, with 1 Ti at 1.97 Å and 3 Al at 1.98 Å. One Ti lies on a 4-fold site of Al, with 3 N at 1.92 Å and 1 C at 1.97 Å. Those two atoms are 1.97 Å apart.", "relaxation_is_a_rough_one_from_an_extended_curve_in": "r²SCAN", "relaxation_energy_eV": {"HSE06": 0.69, "DD-r²SCAN": 0.73, "HISS": 0.76, "r²SCAN": 0.62}, "phonon_energy_meV": {"HSE06": 55, "DD-r²SCAN": 58, "HISS": 61, "r²SCAN": 53}, "Huang_Rhys_factor": {"HSE06": 11.0, "DD-r²SCAN": 11.0, "HISS": 11.0, "r²SCAN": 9.7}}, {"charge": 0, "net_spin_μB": 0, "structure_in_HSE06": "One C lies on a 4-fold site of N, with 1 Ti at 1.89 Å and 3 Al at 1.94 Å. One Ti lies on a 4-fold site of Al, with 1 C at 1.89 Å and 3 N at 1.95 Å. Those two atoms are 1.89 Å apart.", "relaxation_energy_eV": {"HSE06": 0.72, "DD-r²SCAN": 0.75, "HISS": 0.78, "r²SCAN": 0.68}, "phonon_energy_meV": {"HSE06": 56, "DD-r²SCAN": 59, "HISS": 62, "r²SCAN": 55}, "Huang_Rhys_factor": {"HSE06": 11.0, "DD-r²SCAN": 11.0, "HISS": 11.0, "r²SCAN": 10.0}}], "electron_capture": {"reaction": "C_N–Ti_Al(+1) + e⁻ → C_N–Ti_Al(0)", "centre": "attractive", "energy_released_eV": {"HSE06": 4.92, "DD-r²SCAN": 5.45, "HISS": 5.51, "r²SCAN": 4.66}, "barrier_on_the_curves_eV": {"HSE06": "over 2.5", "DD-r²SCAN": "over 2.5", "HISS": "over 2.5", "r²SCAN": "over 2.5"}, "Marcus's_barrier_eV": {"HSE06": "over 2.5", "DD-r²SCAN": "over 2.5", "HISS": "over 2.5", "r²SCAN": "over 2.5"}, "emitted_light_eV": {"HSE06": 4.19, "DD-r²SCAN": 4.7, "HISS": 4.73, "r²SCAN": 3.98}, "its_width_at_0_K_eV": {"HSE06": 0.54, "DD-r²SCAN": 0.55, "HISS": 0.57, "r²SCAN": 0.52}, "absorbed_light_that_frees_the_carrier_eV": {"DD-r²SCAN": 6.18, "HISS": 6.28}, "doubts_on_the_cross_section": "In HSE06 the capture releases over three times its relaxation energy, where one vibration gives far too little, and other routes usually take over. An attractive centre often captures much faster through its hydrogen-like states.", "direct_multiphonon_cross_section_at_300_K_cm²": {"HSE06": "under 1e-24", "DD-r²SCAN": "under 1e-24", "HISS": "under 1e-24", "r²SCAN": "under 1e-24"}, "in_HSE06": {"coupling_eV_per_u½Å": 0.014, "coupling_taken_at": "C_N–Ti_Al(0)", "Sommerfeld_factor_at_300_K": 11.0}}, "hole_capture": {"reaction": "C_N–Ti_Al(0) + h⁺ → C_N–Ti_Al(+1)", "centre": "neutral", "energy_released_eV": {"HSE06": 0.68, "DD-r²SCAN": 1.2, "HISS": 1.1, "r²SCAN": 0.25}, "barrier_on_the_curves_eV": {"HSE06": 0.0, "DD-r²SCAN": 0.08, "HISS": 0.04, "r²SCAN": 0.06}, "Marcus's_barrier_eV": {"HSE06": 0.0, "DD-r²SCAN": 0.07, "HISS": 0.04, "r²SCAN": 0.06}, "emitted_light_eV": {"DD-r²SCAN": 0.47, "HISS": 0.34}, "absorbed_light_that_frees_the_carrier_eV": {"HSE06": 1.4, "DD-r²SCAN": 1.95, "HISS": 1.88, "r²SCAN": 0.92}, "direct_multiphonon_cross_section_at_300_K_cm²": {"HSE06": 6.3e-15, "DD-r²SCAN": 1.5e-15, "HISS": 2.8e-15, "r²SCAN": 8.9e-16}, "its_range_among_the_hybrids_in_decades": 0.6, "in_HSE06": {"coupling_eV_per_u½Å": 0.039, "coupling_taken_at": "C_N–Ti_Al(+1)", "Sommerfeld_factor_at_300_K": 1.0, "coefficient_at_300_K_cm³_per_s": 5.9e-08, "cross_section_cm²": {"150 K": 9.5e-15, "450 K": 4.7e-15}, "its_activation_energy_near_300_K_eV": -0.02}}, "agreement_between_methods": {"the_level_lies": {"in the gap's lower half": "HSE06, DD-r²SCAN, HISS and r²SCAN"}, "the_lower_barrier_on_the_curves_is": {"the hole's": "HSE06, DD-r²SCAN, HISS and r²SCAN"}, "the_electron's_capture_is": {"inverted": "HSE06, DD-r²SCAN, HISS and r²SCAN"}, "the_hole's_capture_is": {"not inverted": "HSE06 and r²SCAN", "inverted": "DD-r²SCAN and HISS"}, "range_of_λ_among_the_hybrids_as_percent_of_its_mean": 8}, "atoms_in_HSE06": {"orbital_that_takes_the_carrier": "By Löwdin's projections at x = 0.5 and one k-point, which can make like atoms differ, it has 51% on C1 (mostly p), 22% on Ti1 (mostly d), 5% on N5 (mostly p) and 5% on N4 (mostly p), and 3% on the half of the atoms that is furthest from the defect.", "bonds_and_near_distances_that_change_most_Å_from_+1_to_0": ["C1–Ti1 1.974 → 1.890", "Al3–C1 1.984 → 1.939", "Al1–C1 1.983 → 1.938", "Al2–C1 1.983 → 1.938", "N3–Ti1 1.917 → 1.948", "N1–Ti1 1.916 → 1.946"], "columns": "atom | place at x = 0, in Å from the defect's middle | move to x = 1, in Å | moments at x = 0 and 1, in μB | Bader charges likewise", "nearest_atoms": ["C1 | 0.00 0.00 0.99 | 0.00 0.00 -0.15 | 0.48 0.00 | -2.14 -2.57", "Ti1 | 0.00 0.00 -0.99 | 0.00 0.00 -0.06 | 0.23 0.00 | 2.04 2.00", "N1 | -1.57 0.91 -1.59 | -0.04 0.02 -0.03 | 0.00 0.00 | -2.21 -2.26", "N2 | 1.58 0.91 -1.59 | 0.04 0.02 -0.03 | 0.00 0.00 | -2.21 -2.26", "N3 | 0.00 -1.82 -1.58 | 0.00 -0.04 -0.03 | 0.00 0.00 | -2.21 -2.26", "Al1 | 1.66 0.96 1.49 | -0.08 -0.04 -0.01 | 0.03 0.00 | 2.46 2.46", "Al2 | -1.66 0.96 1.49 | 0.08 -0.05 -0.01 | 0.03 0.00 | 2.46 2.46", "Al3 | 0.00 -1.92 1.49 | 0.00 0.09 -0.01 | 0.03 0.00 | 2.46 2.46", "N4 | 0.00 -1.80 3.38 | 0.00 -0.01 0.02 | 0.05 0.00 | -2.45 -2.48", "N5 | -1.56 0.90 3.38 | -0.01 0.00 0.01 | 0.05 0.00 | -2.45 -2.48", "N6 | 1.56 0.90 3.38 | 0.01 0.00 0.01 | 0.05 0.00 | -2.45 -2.48"]}, "curves_in_HSE06": {"columns": "x | Q in u½Å | the cell's energy in eV above its own minimum, of C_N–Ti_Al(+1) | of C_N–Ti_Al(0). Brackets mark a point that the curve leaves out, as one charge's electrons are changing their state there or before it, and a dash one that wasn't obtained.", "points": ["-2.27 | -2.70 | 2.595 | 5.382", "-1.66 | -1.97 | 1.398 | 3.615", "-1.09 | -1.29 | 0.600 | 2.248", "-0.53 | -0.63 | 0.141 | 1.215", "0.00 | 0.00 | 0.000 | 0.525", "0.25 | 0.30 | 0.031 | 0.296", "0.50 | 0.59 | 0.125 | 0.132", "0.75 | 0.89 | 0.280 | 0.033", "1.00 | 1.19 | 0.494 | 0.000", "1.51 | 1.80 | (1.038) | 0.142", "2.06 | 2.44 | – | 0.603", "2.61 | 3.10 | – | 1.404", "3.18 | 3.78 | – | 2.605"]}, "host_crystal": {"primitive_cell_Å": ["3.1071 0.0000 0.0000", "-1.5536 2.6908 0.0000", "0.0000 0.0000 4.9789"], "supercell_matrix": [[-4, 0, 0], [1, -2, 2], [2, 5, 0]], "nearest_image_Å": 12.4, "means_over_directions_in_r²SCAN": {"optical_permittivity": 4.24, "static_permittivity": 8.23, "mean_longitudinal_optical_phonon_meV": 113}, "masses_of_one_band_and_valley_in_HSE06": {"electron": {"density_of_states": 0.3, "harmonic_mean": 0.3}, "hole": {"density_of_states": 1.6, "harmonic_mean": 0.64}}}, "run_times": ["HSE06 relaxation and search for lower electronic states in our DFT code, 3 runs (160 atoms): 16 to 24 s each on one H100.", "HSE06 in our DFT code: both charges' relaxations, the points of both curves, and the searches for lower electronic states (160 atoms): 128 s on one H100.", "HSE06 relaxation of the perfect supercell, and band edges in the primitive cell, in our DFT code (160 atoms): 16 s on one H200.", "HSE06 electron–phonon couplings with the band edges in our DFT code (160 atoms): 95 s on one H100.", "DD-r²SCAN in our DFT code: both charges' relaxations, the points of both curves, and the searches for lower electronic states (160 atoms): 172 s on one H100.", "DD-r²SCAN relaxation of the perfect supercell, and band edges in the primitive cell, in our DFT code (160 atoms): 17 s on one H200.", "HISS in our DFT code: both charges' relaxations, the points of both curves, and the searches for lower electronic states (160 atoms): 184 s on one H100.", "HISS relaxation of the perfect supercell, and band edges in the primitive cell, in our DFT code (160 atoms): 34 s on one H200.", "r²SCAN in our DFT code: both charges' relaxations, the points of both curves, and the searches for lower electronic states (160 atoms): 532 s on 32 vCPUs (AMD EPYC 9755).", "r²SCAN relaxation of the perfect supercell, and band edges in the primitive cell, in our DFT code (160 atoms): 12 s on one H200."]}